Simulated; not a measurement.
{"formula": "NaPr(SeO4)2", "space_group": "P-1", "property": "point defect", "of": {"defect": "interstitial Na"}, "method": {"name": "r²SCAN supercell at one k-point, searched from several starting structures in PBEsol, corrected for its size, and set against HSE06's band edges", "program": "VASP 6.6.1, with our DFT code for the band edges and the permittivity, and pydefect 0.10.1 for the correction"}, "notes": ["Charges from +1 to −1 were calculated, in a supercell of 72 atoms whose images lie 9.7 Å apart. There, at one mean-value k-point, away from Γ, VASP relaxed seven defect structures with PBEsol, and then, with r²SCAN, the best at each charge that the defect held. A relaxation stops, often at its first step in the second functional, once it is predicted to gain under 4 meV more in the first or 8 meV in the second, and that gain is counted. One that runs out of steps may have up to 50 meV left. The size correction (after Kumagai and Oba) uses a static permittivity of 6.9 to 9.5 by axis.", "Aligned by the mean electrostatic potential, HSE06's valence-band top lies 0.84 eV below r²SCAN's, and its conduction-band bottom 0.49 eV above r²SCAN's, whose gap is 4.45 eV with the supercell's settings. The 4f electrons of Pr are held in the core, so any band edge, level or trapping that they would bring is left out. Unless it is said below, a deep level stays put while those edges move, so its depth changes by that edge's shift.", "Only its likeliest places were calculated, so a lower one may have been missed. Only the nearest neighbours are listed, so longer bonds may be left out. HSE06 often makes so wide a gap too narrow, by a few tenths of an eV or, in the widest, by over 2 eV, so levels may lie further from one edge or both than is given, and one just inside the true gap may be missed. The edges' error also passes into the formation energies of charged states, and of those with a shallow or localised carrier.", "The remaining notes are on the crystal's structure and ground state.", "Pr is calculated as trivalent, with its 4f electrons held in the core, so their moment and levels are left out. Its PAW file is pslibrary's, regenerated with an added f projector that was set by agreement with VASP.", "Pr's filled 4f level can really lie above the anions' bands, and narrow the gap greatly.", "The gap in r²SCAN is usually too narrow, unless a real 4f level lies inside it."], "caution": "Some of these results are doubtful; see the notes after them.", "values": {"host_band_gap_eV": 5.78, "stable_charges": [1], "further_charges_may_be_stable": true, "transition_levels": [], "formation_energy_with_fermi_level_at_valence_band_top_eV": {"+1": -2.25}, "formation_energy_with_fermi_level_in_mid_gap_eV": 0.64, "growth_for_these_energies": {"chemical_potentials_from_elements_at_0_K_eV": {"Na": -3.23}, "in_equilibrium_with": ["solid Na₂SeO₄ from the Materials Project", "solid Pr₂(SeO₃)₃ from the Materials Project", "solid Pr₂O₂(SeO₄) (structure by analogy)"]}, "opposite_growth": {"chemical_potentials_from_elements_at_0_K_eV": {"Na": -3.65}, "in_equilibrium_with": ["solid Na₂SeO₄ from the Materials Project", "solid Pr₂(SeO₃)₃ from the Materials Project", "solid SeO₂ from the Materials Project"], "adds_to_formation_energy_eV": 0.43}}, "structure": {"cell": {"a": 6.611, "b": 7.158, "c": 7.382, "alpha": 80.85, "beta": 82.91, "gamma": 89.58}, "sites": [["Na", "2i", 0.0723, 0.1915, 0.2171], ["Pr", "2i", 0.3566, 0.694, 0.3009], ["Se", "2i", 0.1339, 0.3146, 0.7162], ["Se", "2i", 0.4274, 0.7856, 0.7883], ["O", "2i", 0.0058, 0.8534, 0.3381], ["O", "2i", 0.0327, 0.5161, 0.2613], ["O", "2i", 0.2575, 0.2443, 0.8932], ["O", "2i", 0.2725, 0.7972, 0.9784], ["O", "2i", 0.2859, 0.7865, 0.6201], ["O", "2i", 0.3213, 0.3871, 0.5481], ["O", "2i", 0.4096, 0.0356, 0.2593], ["O", "2i", 0.4358, 0.4052, 0.1812]], "relaxed_in": "r²SCAN", "starting_structure": "a calculated one from the Materials Project"}, "ground_state": {"method": "r²SCAN", "program": "our DFT code", "energy_above_hull_meV_per_atom": 0, "magnetic_order_without_4f_moments": "none"}, "notes_on_the_results": {"notes": ["At a charge of +1, it has 6 O at 2.29 to 2.46 Å, and 2 Na atoms have moved 0.9 Å away from it. At a charge of −1, it has 4 O at 2.17 to 2.32 Å, and one O atom has moved 0.9 Å off its site.", "By these energies the crystal can't form from O₂ at 1000 K and 1 bar (−1.10 eV for O), so the growth that needs the least of that gas is taken, whether or not it is the best. The competing phases have Pr only as trivalent, so a real phase with another valence could raise the defect's least cost. From its element at 0 K, whatever else that would form, it costs 3.23 eV less.", "The following capture's numbers are only for information, and aren't settled, since the energy of one of its two charges isn't. At a charge of −1 the defect can capture a hole from the valence-band top, which frees 3.80 eV. The atoms then move, by 7.4 amu^½ Å in mass-weighted distance, and give 1.65 eV to phonons, so the emission peaks at 2.15 eV. Of that relaxation, 0.39 eV is the correction for the cell's size, mostly for the ions' polarisation beyond it. The motion and its forces are only those within the cell. By the forces that set off that motion, the phonons' mean energy is 43 meV, and so the Huang–Rhys factor is 39. That makes the band 0.63 eV wide at half its height in the cold, and 0.76 eV at 300 K. The two states' parabolas cross 0.70 eV up, which is the classical barrier to capture without light. Any error in HSE06's gap passes into these energies. This capture is at the level (0/−1), 3.80 eV above the valence-band top and 1.98 eV below the conduction-band bottom. That isn't among the levels above, since the state at a charge of 0 misses being stable by 0.31 eV where it comes nearest. In that state, with one unpaired electron and 93% of the atoms' spin on two O and one Se, it has 5 O at 2.16 to 2.51 Å, and one Na atom has moved 0.7 Å away from it.", "At a charge of −1 the defect has more electrons than its kind usually holds. The extra electrons may be trapped on the host's atoms beside it, and no run shows whether they would be lower if trapped far away.", "A charge more negative than 0 would be unusual for this defect, and isn't counted. Whether a charge more negative than +1 is stable isn't known, since that turns on an energy that this method can't give.", "These numbers aren't settled, and are only for information. With the Fermi level at the valence-band top, the formation energy came out at 2.17 eV at a charge of 0 and 5.97 eV at −1. Counted from the valence-band top, the runs put the level (+1/−1) at 4.11 eV.", "With the Fermi level less than 2.25 eV above the valence-band top its energy is below zero, so it would form until it had pushed the Fermi level back."], "on_the_method": {"known_error": "This sort of defect wasn't checked systematically, but donors' levels deeper than 0.1 eV were 0.4 eV from measured ones on average, and anion vacancies' 0.6 eV; formation energies were 0.5 eV off for Schottky and Frenkel pairs, nearly all in halides, and a like calculation of neutral oxygen vacancies was 0.8 eV off."}}, "run_times": {"this_property": ["Our DFT code, r²SCAN single point (24 atoms, 36 k-points): 24 s on 4 vCPUs (AMD EPYC).", "Our DFT code, HSE06 single point (24 atoms, 16 k-points): 1.8 min on 16 vCPUs (AMD EPYC).", "Our DFT code, r²SCAN single point with band energies (24 atoms, 60 k-points, bands at 4 k-points): 10 s on 16 vCPUs (AMD EPYC).", "Our DFT code, r²SCAN DFPT Γ-point phonons, permittivity and Born charges with their ground state (24 atoms, 36 k-points, 4×4×4 k-mesh for the field's response in a reduced basis): 30 min on 16 vCPUs (AMD EPYC).", "pydefect, finite-size charge corrections, 8 runs: 2 to 3 s each on 4 vCPUs (AMD EPYC), summing to 18 s.", "Its runs, timed or not, include those on the perfect crystal, and any on an element, but not those behind its hull of competing phases."]}}